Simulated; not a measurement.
{"material": "amorphous Hf₅₉Al₄₁ oxynitride with 24% N", "family": "amorphous high-κ oxides", "design": {"base": "Al", "second": "Hf", "second_percent": 59, "third": null, "third_percent": 0, "fourth": null, "fourth_percent": 0, "nitrogen": 24}, "nominal_atomic_percent": {"Al": 15.75, "Hf": 22.67, "N": 14.78, "O": 46.8}, "method": "One cell of this glass, which learned potentials quenched from the melt and DFT then relaxed. One cell's values scatter about the glass's. Springs kept the hot anions from pairing. So fast a quench leaves more disorder than a real glass has, and the composition may really crystallise or unmix. VASP then calculated the cells in r²SCAN+rVV10 at one k-point, without spin. A cell counts as relaxed if no force is over 0.15 eV/Å. A learned potential proposes how the ions follow a strain or a field, and directions in which it slides are pinned. That can leave one cell's modulus a fifth too high. The moduli are Voigt's averages, an upper bound. Neighbours are counted within 1.32 times the cation's usual distance to its three nearest anions, and their means are over the cations. The mean bond length averages each kind of bond's median. The formation energy is from the elements' crystals and molecules, whose runs had their own cutoff and k-meshes, with no correction. The electrons' responses are plain r²SCAN's. The spectrum is of independent electrons on a finer mesh, with the empty bands raised by HSE06's shift. Tauc's line is fitted where α is 30,000 to 200,000 per cm, and no gap is given where it ends well below the cells' lowest transitions. The index is at 633 nm, from ε∞ in a finite field, with that spectrum's dispersion.", "check_against_measurements": {"summary": "Against measurements on dense films and bulk glasses of oxides and oxynitrides, this method's mean error, and its root-mean-square error in a change, were: density 1% low and 5% (45 cases); Young's modulus 18% low and 21% (29 cases); index 1% high and 3% (34 cases); dielectric constant κ 3% low and 37% (76 cases); Tauc gap 13% low and 23% (31 cases, and 1 with no value). Over amorphous materials of all sorts, they were 1% high and 2% for 50 bond lengths, and 1% high and 13% for 53 coordination numbers. No formation energy or thermal conductivity was compared.", "properties": {"density": {"bar": "met", "least_change_taken_as_resolved": "12%"}, "Young's modulus": {"bar": "missed, with an error in a change of 21% (23% among films), against a bar of 11% and 64% for predicting no change", "least_change_taken_as_resolved": "26%"}, "refractive index": {"bar": "missed, with an error in a change of 4.1% among films, against a bar of 3.5% and 19% for predicting no change", "least_change_taken_as_resolved": "7%"}, "dielectric constant κ": {"bar": "missed, with an error in a change of 37% (45% among films), against a bar of 15% and 90% for predicting no change", "least_change_taken_as_resolved": "57%"}, "Tauc gap": {"bar": "missed, with an error in a change of 23%, against a bar of 9% and 39% for predicting no change", "least_change_taken_as_resolved": "26%"}, "mean bond length": {"bar": "missed, with an error in a change of 2.7% among films, against a bar of 2% and 22% for predicting no change", "least_change_taken_as_resolved": "4%"}, "mean coordination number": {"bar": "missed, with an error in a change of 13% (15% among films), against a bar of 10% and 69% for predicting no change", "least_change_taken_as_resolved": "17%"}}}, "atoms_in_the_cell": {"Al": 15, "Hf": 23, "N": 15, "O": 46}, "density_g_per_cm3": 7.656, "youngs_modulus_gpa": 143.817, "mean_coordination": 5.316, "mean_bond_length_angstrom": 2.023, "formation_energy_ev_per_atom": -2.993, "bulk_modulus_gpa": 110.975, "shear_modulus_gpa": 56.003, "failures": [], "structure_from_the_learned_potential": {"cubic_cell_side_angstrom": 10.579, "positions_angstrom": {"Al": [[1.148, 6.542, 2.112], [7.446, 8.963, 2.851], [6.29, 3.13, 7.956], [1.858, 0.043, 5.929], [5.147, 8.987, 5.041], [1.934, 10.399, 2.71], [3.717, 1.483, 7.759], [3.804, 4.714, 2.863], [9.681, 9.184, 5.06], [2.028, 8.598, 0.044], [10.057, 7.292, 10.221], [1.541, 3.797, 1.599], [3.593, 3.866, 9.059], [3.717, 6.183, 0.425], [4.247, 1.888, 1.245]], "Hf": [[9.389, 2.531, 10.429], [2.436, 7.853, 4.759], [1.606, 1.047, 9.676], [10.246, 1.668, 3.832], [4.465, 9.431, 1.573], [8.178, 4.061, 5.295], [7.198, 8.538, 7.126], [1.706, 6.231, 8.15], [3.627, 8.736, 7.878], [6.654, 7.433, 10.318], [0.663, 2.859, 7.302], [10.154, 9.994, 0.962], [4.175, 5.157, 5.964], [8.65, 5.581, 1.946], [6.323, 0.161, 9.516], [6.158, 4.032, 0.595], [8.591, 5.246, 8.559], [1.135, 4.534, 4.75], [7.164, 1.024, 5.336], [3.617, 1.999, 4.248], [6.152, 6.4, 3.771], [7.553, 1.356, 2.12], [9.703, 10.105, 8.154]], "N": [[5.499, 5.144, 2.319], [0.543, 7.873, 1.001], [7.225, 3.926, 9.296], [2.572, 5.444, 1.691], [1.665, 4.718, 6.722], [7.734, 10.44, 8.072], [10.157, 0.747, 9.855], [1.842, 10.362, 0.755], [3.202, 4.037, 4.533], [2.469, 2.588, 8.552], [3.706, 7.984, 0.452], [10.231, 3.202, 5.445], [0.705, 0.717, 7.329], [1.869, 8.199, 8.797], [3.469, 9.321, 5.841]], "O": [[6.879, 0.079, 3.479], [3.194, 2.983, 2.183], [9.443, 8.842, 9.774], [8.314, 9.941, 1.658], [9.21, 0.347, 5.134], [2.711, 8.798, 3.048], [9.206, 8.621, 6.735], [0.876, 9.071, 5.347], [8.677, 5.353, 6.646], [4.748, 4.082, 7.674], [3.254, 6.859, 6.827], [8.516, 6.357, 10.578], [6.01, 7.566, 5.728], [6.046, 4.899, 5.268], [5.415, 1.593, 8.267], [6.25, 9.238, 0.505], [5.577, 8.755, 8.621], [2.938, 5.445, 9.499], [1.714, 0.898, 4.261], [0.916, 2.815, 0.281], [5.442, 1.906, 4.799], [4.023, 6.516, 4.294], [7.302, 7.252, 1.981], [9.579, 1.648, 1.807], [0.809, 3.263, 3.134], [7.422, 7.004, 8.468], [9.908, 3.481, 8.651], [3.715, 0.577, 2.642], [4.423, 3.235, 10.477], [10.552, 5.244, 1.698], [8.505, 8.371, 4.094], [7.522, 1.409, 0.002], [5.411, 5.9, 10.389], [1.046, 6.443, 3.951], [5.838, 2.385, 1.854], [3.12, 1.444, 6.139], [8.152, 2.388, 3.882], [7.323, 2.712, 6.576], [6.179, 10.022, 5.989], [4.626, 0.486, 0.258], [10.455, 6.139, 8.968], [5.561, 8.569, 3.294], [0.15, 10.255, 2.922], [8.137, 3.798, 1.282], [8.125, 5.481, 3.839], [3.215, 10.577, 8.554]]}}, "structure_relaxed_by_dft": {"cubic_cell_side_angstrom": 10.577, "positions_angstrom": {"Al": [[1.155, 6.539, 2.102], [7.423, 8.966, 2.857], [6.301, 3.131, 7.968], [1.863, 0.036, 5.939], [5.122, 8.949, 5.05], [1.929, 10.404, 2.705], [3.716, 1.504, 7.759], [3.793, 4.66, 2.827], [9.665, 9.171, 5.068], [2.006, 8.603, 0.043], [10.048, 7.302, 10.201], [1.514, 3.802, 1.575], [3.619, 3.887, 9.068], [3.741, 6.192, 0.431], [4.26, 1.894, 1.246]], "Hf": [[9.338, 2.527, 10.395], [2.415, 7.863, 4.737], [1.594, 1.068, 9.672], [10.247, 1.662, 3.82], [4.45, 9.435, 1.572], [8.121, 4.054, 5.276], [7.194, 8.513, 7.112], [1.723, 6.235, 8.149], [3.629, 8.735, 7.911], [6.681, 7.444, 10.321], [0.686, 2.855, 7.274], [10.133, 10.011, 0.962], [4.162, 5.175, 5.977], [8.68, 5.597, 1.934], [6.306, 0.158, 9.506], [6.174, 4.041, 0.609], [8.616, 5.249, 8.541], [1.134, 4.53, 4.719], [7.165, 0.998, 5.383], [3.615, 1.991, 4.251], [6.159, 6.394, 3.769], [7.542, 1.352, 2.142], [9.688, 10.113, 8.137]], "N": [[5.468, 5.159, 2.313], [0.522, 7.867, 1.001], [7.281, 3.895, 9.311], [2.571, 5.442, 1.68], [1.732, 4.741, 6.68], [7.716, 10.457, 8.021], [10.142, 0.744, 9.846], [1.834, 10.363, 0.752], [3.22, 4.04, 4.509], [2.479, 2.62, 8.561], [3.695, 7.997, 0.417], [10.243, 3.202, 5.429], [0.718, 0.725, 7.344], [1.837, 8.216, 8.793], [3.447, 9.326, 5.85]], "O": [[6.868, 0.071, 3.496], [3.186, 2.972, 2.162], [9.403, 8.845, 9.773], [8.306, 9.936, 1.676], [9.208, 0.334, 5.152], [2.705, 8.798, 3.032], [9.199, 8.605, 6.746], [0.86, 9.071, 5.349], [8.677, 5.337, 6.625], [4.778, 4.107, 7.69], [3.32, 6.868, 6.919], [8.526, 6.345, 10.57], [6.004, 7.533, 5.733], [6.046, 4.886, 5.258], [5.416, 1.598, 8.265], [6.241, 9.24, 0.531], [5.603, 8.774, 8.627], [2.955, 5.46, 9.508], [1.723, 0.88, 4.265], [0.892, 2.805, 0.264], [5.439, 1.879, 4.815], [4.016, 6.564, 4.353], [7.308, 7.256, 1.969], [9.561, 1.635, 1.793], [0.832, 3.221, 3.117], [7.426, 6.989, 8.466], [9.933, 3.471, 8.632], [3.718, 0.575, 2.639], [4.45, 3.244, 10.481], [0.0, 5.208, 1.707], [8.466, 8.36, 4.117], [7.501, 1.39, 0.015], [5.448, 5.908, 10.394], [1.038, 6.454, 3.937], [5.841, 2.394, 1.869], [3.093, 1.481, 6.146], [8.152, 2.369, 3.903], [7.32, 2.704, 6.583], [6.17, 9.979, 5.976], [4.622, 0.497, 0.253], [10.462, 6.14, 8.963], [5.548, 8.56, 3.293], [0.15, 10.258, 2.924], [8.146, 3.808, 1.301], [8.107, 5.462, 3.81], [3.221, 0.013, 8.542]]}}, "run_times": ["melt and quench on the learned potential PET-MAD-S 1.6 (with VASP's single points, to correct its pressure), 6 runs (99 to 101 atoms): 4,730 to 13,164 s each on 4 vCPUs (AMD EPYC, Intel Xeon).", "r²SCAN+rVV10 relaxation in VASP, 6 runs (99 to 101 atoms): 284 to 522 s each on 16 vCPUs (AMD EPYC, Intel Xeon).", "r²SCAN response to a field in VASP, 4 runs (99 to 101 atoms): 1,007 to 1,410 s each on 16 vCPUs (AMD EPYC, Intel Xeon).", "r²SCAN+rVV10 force constants in VASP, 4 runs (99 to 101 atoms): 442 to 802 s each on 16 vCPUs (AMD EPYC, Intel Xeon).", "r²SCAN+rVV10 elastic constants in VASP, 6 runs (99 to 101 atoms): 790 to 1,364 s each on 16 vCPUs (AMD EPYC, Intel Xeon).", "HSE06 levels in VASP, 4 runs (99 to 101 atoms): 143 to 249 s each on 16 vCPUs (AMD EPYC, Intel Xeon).", "r²SCAN optical spectrum in VASP, 4 runs (99 to 101 atoms): 590 to 1,070 s each on 16 vCPUs (AMD EPYC, Intel Xeon)."]}